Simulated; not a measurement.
{"material": "amorphous In₃₄Sn₂₉Zn₂₉Zr₈ oxide", "nominal_atomic_percent": {"In": 13.39, "O": 60.63, "Sn": 11.42, "Zn": 11.42, "Zr": 3.15}, "how_its_cells_were_made": "The learned potential PET-MAD-S 1.6 cooled 6 melts of about 104 atoms (starting temperature 3100 to 3900 K) at 69 to 86 K/ps, with its pressure corrected to DFT's, to 45% of their starting temperature, and then to 300 K in a few ps. VASP, in r²SCAN+rVV10 without spin, then relaxed each glass's atoms and volume at 0 K. Springs kept the hot anions from pairing. So fast a quench leaves more disorder than a real glass has, and the composition may really crystallise or unmix.", "cell": "Number 2 of 6. One cell's values scatter about the glass's.", "atoms_in_the_cell": {"In": 14, "O": 63, "Sn": 12, "Zn": 12, "Zr": 3}, "structure": {"method": "A learned potential's quench, last relaxed in r²SCAN+rVV10 by our DFT code.", "cubic_cell_side_angstrom": 10.991, "positions_angstrom": {"In": [[5.43, 4.81, 0.41], [7.88, 3.37, 6.31], [10.1, 5.94, 5.7], [3.94, 1.38, 5.75], [1.38, 3.15, 5.12], [10.66, 1.43, 10.79], [5.49, 3.29, 8.91], [4.57, 1.76, 2.69], [6.75, 7.98, 5.66], [7.98, 6.13, 8.77], [2.25, 6.2, 7.38], [6.44, 4.84, 3.37], [9.47, 10.0, 2.45], [10.5, 3.79, 8.5]], "O": [[6.72, 7.31, 7.62], [1.03, 5.09, 5.91], [2.33, 8.75, 5.03], [7.05, 2.39, 8.01], [2.96, 4.93, 8.93], [0.46, 5.7, 8.74], [9.99, 1.77, 8.79], [8.01, 1.33, 5.99], [0.72, 0.28, 1.32], [6.68, 5.98, 1.51], [3.49, 3.05, 4.52], [3.96, 2.19, 9.76], [8.72, 0.96, 3.13], [3.63, 7.82, 7.79], [3.33, 10.91, 3.09], [9.44, 3.92, 4.98], [5.79, 10.83, 9.48], [0.24, 6.21, 0.71], [4.98, 8.97, 5.06], [0.36, 7.12, 4.19], [4.93, 0.1, 7.03], [5.18, 8.83, 1.95], [7.49, 9.65, 3.35], [0.25, 2.25, 3.54], [7.3, 8.92, 0.31], [5.86, 0.62, 1.35], [9.27, 7.91, 5.77], [8.93, 4.72, 9.94], [8.78, 0.3, 0.41], [0.7, 7.64, 6.94], [4.61, 8.07, 10.42], [1.93, 0.97, 5.19], [1.54, 4.68, 3.3], [3.25, 10.38, 10.78], [3.29, 5.45, 0.63], [7.42, 3.07, 2.72], [7.36, 9.94, 6.16], [2.2, 8.59, 1.81], [9.04, 7.84, 2.55], [2.45, 10.5, 7.89], [5.59, 1.15, 4.37], [3.65, 6.89, 3.11], [6.34, 4.34, 5.37], [0.55, 3.78, 10.64], [0.11, 10.11, 3.76], [6.54, 3.08, 10.86], [3.55, 5.95, 5.75], [4.17, 3.0, 7.21], [8.36, 10.36, 8.63], [1.03, 2.6, 7.25], [4.87, 3.87, 2.25], [9.02, 4.94, 7.31], [5.92, 5.34, 9.38], [10.67, 10.31, 6.71], [9.58, 4.93, 2.5], [9.21, 7.87, 9.11], [1.5, 1.49, 9.66], [9.46, 2.68, 1.05], [10.3, 8.99, 0.78], [6.74, 6.82, 4.0], [2.66, 2.14, 1.86], [1.62, 7.84, 10.04], [0.03, 10.24, 9.68]], "Sn": [[1.67, 5.57, 10.39], [7.33, 0.23, 4.5], [5.41, 9.85, 0.18], [0.63, 0.56, 8.02], [0.34, 8.9, 5.39], [9.95, 4.65, 0.59], [2.21, 6.23, 4.31], [8.99, 9.52, 10.31], [1.23, 9.49, 0.35], [7.49, 1.8, 1.05], [9.42, 2.98, 3.22], [1.45, 0.66, 3.21]], "Zn": [[9.04, 9.21, 7.22], [4.47, 4.28, 5.75], [0.08, 7.69, 8.77], [3.97, 0.45, 8.81], [5.14, 7.08, 8.75], [10.61, 6.81, 2.43], [3.06, 8.95, 9.23], [2.79, 1.37, 0.12], [3.61, 7.38, 1.09], [2.89, 4.09, 2.17], [2.56, 3.0, 8.52], [3.65, 9.32, 6.51]], "Zr": [[7.12, 7.84, 2.24], [3.76, 8.96, 3.48], [6.91, 0.37, 7.71]]}}, "density": {"method": "The volume that VASP's r²SCAN+rVV10 gave after the learned potential's quench.", "known_error": "It was 4% from the measured density (root mean square) in 45 oxide glasses and dense films.", "g_per_cm3": 6.38}, "thermal_conductivity": {"method": "Calculated by the harmonic theory of Allen and Feldman, in r²SCAN+rVV10 without spin, by our plane-wave PAW DFT code. That relaxed the cell's atoms again at its volume, to 0.003 eV/Å, and found its force constants by perturbation theory, at 500 eV and Γ. They were interpolated to 4×4×4 wavevectors, with the long-ranged forces of the Born charges. A mode's diffusivity sums its couplings to the others by the heat flux, and we gave that sum's delta function a Gaussian's standard deviation of 0.95 meV, which is four spacings of the lower half of the modes. The modes have Bose–Einstein statistics, and the structure is frozen at every temperature. Anharmonicity, the long free paths of sound waves, any electrons' heat and a film's interfaces are left out.", "known_error": "It usually reads low, and it failed its check on films. For about 55 bulk oxide glasses at room temperature, it gave a median 0.8 of the measured value, and 0.65 to 1.1 for eight in ten. About a quarter of those were measured as diffusivities, which we multiplied by our own heat capacities. For 19 oxide and nitride films the median was 0.8 too, but that range was 0.5 to 1.6, and it predicted the changes between one laboratory's films no better than assuming none. In–Zn and In–Ga–Zn oxides read 0.45 to 0.75, and no oxide of Hf or Zr could be checked. Other temperatures are nearly unchecked, and the cold values can be much lower still, as Si₃N₄'s was at 100 K.", "at_300_k_w_per_m_k": 0.817, "along_x_y_and_z_at_300_k_w_per_m_k": [0.797, 0.787, 0.866], "by_temperature_w_per_m_k": {"100 K": 0.459, "150 K": 0.604, "200 K": 0.703, "250 K": 0.77, "300 K": 0.817, "400 K": 0.873, "500 K": 0.903, "600 K": 0.921}}, "dielectric_response": {"method": "Perturbation theory in r²SCAN+rVV10 by our DFT code, on a shifted 2×2×2 mesh, with the ions' part from the harmonic modes at Γ. One soft mode can dominate that part in a cell.", "known_error": "These weren't themselves checked against measurements. In 356 oxide cells both constants were a median 2% above those of a method in VASP, whose static constant erred by about 25% against measured oxides. That one was 1.6 to 1.8 times too high for five of nine films with much La or Zr, and only 0.4 to 0.6 of the four highest measured constants, those of Nb₂O₅, SrTa₂O₆, LaLuO₃ and a bismuth borate.", "electronic_dielectric_constant": 4.43, "static_dielectric_constant": 24.5, "mean_born_charges_e": {"In": 3.3, "O": -2.16, "Sn": 4.06, "Zn": 2.15, "Zr": 5.16}}, "run_times": ["r²SCAN+rVV10 relaxation, perturbation theory with a field and Allen–Feldman sums in our DFT code (104 atoms): 746 s on 16 vCPUs (AMD EPYC)."]}